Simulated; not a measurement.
{"molecule": "ZrCp(NH2)2", "what": "The cross section and rate for the ionisation of diamido(cyclopentadienyl)zirconium by electrons, with its polarisability, in the gas", "formula": "C5H9N2Zr", "ligands": {"Cp": "cyclopentadienyl", "NH2": "amido"}, "about": "Each species is calculated as one molecule in vacuum, in its lowest form found. Molecules are chosen to fill series, and some have never been made.", "series": ["The ions of MCp(NH2)2, in the gas", "The ions of Zr(NH2)2X, in the gas", "The ions of ZrCpX2, in the gas", "The ions of ZrCp(NH2)ₙ, in the gas"], "method": {"structure": "The lowest form found of the neutral, a doublet, from starts that the learned potential OrbMol-v2 proposed. It was relaxed in ωB97X-D3(BJ), in PySCF.", "cross_section": "The binary-encounter-Bethe (BEB) model of Kim and Rudd (Phys. Rev. A 50, 3954), a formula with no fitted constant, on the binding and kinetic energies of Hartree–Fock orbitals from PySCF 2.15.1. Those are in def2-TZVP. The level with the largest share (100%) of the orbital that ωB97X-D3(BJ)'s ion lacks is moved to ωB97M-V's vertical ionisation energy, as is any that lies above that, and the others keep Hartree–Fock's energies, which are often too deep. The rates depend strongly on those levels, so they're rougher than the peak. It's the total over all the ions that a collision gives, but leaves out excitation followed by autoionisation. Orbitals of like energies are listed together. Atoms beyond Ne have that basis uncontracted, and SBKJC core potentials, after Huo and Kim (Chem. Phys. Lett. 319, 576). Ionisation from those cores is left out.", "on_G₀W₀'s_levels": "The same sum, on ωB97X-D3(BJ)'s orbitals in that basis, with their binding energies from PySCF's G₀W₀ (density-fitted, by analytic continuation), and with no level moved. Each estimates a band of the photoelectron spectrum, without spin–orbit coupling, though beyond about 20 eV a real band often breaks up into satellites. Levels that DFT puts deeper than 40 eV only keep DFT's energies, and are marked so. A level's make-up is Löwdin's, in the free atoms' orbitals. Each spin has levels of its own, which only roughly stand for the ion's multiplets.", "dipole_and_polarisability": "ωB97M-V without its VV10 term, in PySCF, with all electrons in x2c-TZVPPall and diffuse functions. The polarisability is the electronic part alone, from the dipole in small static fields."}, "checks_against_measurements": ["On 1 measured peak cross section of a transition metal's compound, BEB on Hartree–Fock's levels is off by 0.30 Å² (2.0%), but that is too few to judge. BEB on G₀W₀'s levels is off by 9.7%.", "The rates, and the cross sections away from the peak, aren't checked.", "On 23 measured first photoelectron bands of transition metals' compounds (mostly closed shells), G₀W₀ is off by a mean of 0.25 eV (2.6%) and at most 0.7 eV, which passes the limit of 5% that was set beforehand. Their deeper levels aren't checked.", "On 16 measured polarisabilities (of hydrides, halides, three metallocenes and OsO4), ωB97M-V is off by a mean of 0.31 Å³ (3.6%), which passes the limit of 6% that was set beforehand, as do its trends. It had no case like this one, so this counts as unchecked."], "vertical_ionisation_energy_eV": {"ωB97M-V": 5.64, "PBE0-D3(BJ)": 5.65, "r²SCAN-D4": 5.66, "B2GP-PLYP-D3(BJ)": 5.6, "CCSD(T)": 5.68}, "Hartree–Fock_orbitals_[binding_eV,kinetic_eV,electrons]": [[6.7, 30.8, 1, "moved to the ionisation energy"], [9.2, 29.6, 4], [10.0, 36.1, 2], [10.3, 37.9, 2], [13.5, 41.9, 4], [14.5, 36.6, 4], [14.9, 28.4, 2], [15.2, 34.0, 4], [16.6, 34.5, 4], [19.3, 25.9, 2], [20.3, 35.6, 4], [26.3, 41.3, 4], [29.0, 50.1, 4], [31.9, 39.1, 2], [38.9, 41.7, 1], [40.2, 39.9, 3], [40.9, 40.1, 2], [67.4, 27.6, 2], [305.8, 435.9, 10], [421.8, 601.9, 4]], "BEB_cross_section_Å²": {"8 eV": 0.618, "10 eV": 1.34, "12 eV": 2.81, "15 eV": 4.98, "20 eV": 9.24, "30 eV": 15.3, "50 eV": 20.1, "70 eV": 21.1, "100 eV": 20.5, "200 eV": 16.2, "500 eV": 9.48, "1000 eV": 5.74}, "its_peak": {"eV": 72, "Å²": 21.1}, "BEB_rate_coefficient_for_Maxwellian_electrons_m³_per_s": {"kT = 2 eV": {"value": 1.9e-15, "with_the_methods'_highest_and_lowest_ionisation_energies": [1.9e-15, 2e-15]}, "kT = 3 eV": {"value": 9e-15, "with_the_methods'_highest_and_lowest_ionisation_energies": [8.9e-15, 9.1e-15]}, "kT = 5 eV": {"value": 4e-14, "with_the_methods'_highest_and_lowest_ionisation_energies": [4e-14, 4e-14]}, "kT = 10 eV": {"value": 1.7e-13, "with_the_methods'_highest_and_lowest_ionisation_energies": [1.7e-13, 1.7e-13]}}, "on_G₀W₀'s_levels": {"G₀W₀_levels_[binding_eV,kinetic_eV,electrons,make-up]": [[5.6, 30.3, 1, "75% Zr 4d"], [8.9, 32.8, 3, "75% C 2p"], [9.0, 34.9, 1, "60% N 2p, 37% C 2p"], [9.3, 36.2, 4, "60% N 2p, 22% C 2p"], [12.2, 43.7, 4, "62% N 2p"], [13.1, 37.1, 4, "78% C 2p"], [13.4, 27.9, 2, "78% C 2p"], [13.8, 34.9, 4, "69% C 2p, 26% H 1s"], [15.6, 35.4, 4, "64% N 2p, 32% H 1s"], [17.5, 26.2, 2, "56% C 2p, 30% H 1s"], [18.0, 36.4, 4, "48% C 2p, 25% C 2s"], [22.5, 42.0, 4, "54% C 2s, 29% C 2p"], [25.1, 50.8, 4, "60% N 2s, 30% H 1s"], [26.8, 39.6, 2, "62% C 2s, 23% C 2p"], [34.8, 41.3, 1, "99% Zr 4p"], [35.7, 40.0, 5, "95% Zr 4p"], [59.5, 27.7, 2, "96% Zr 4s", "DFT's"], [279.7, 435.4, 10, "99% C 1s", "DFT's"], [390.8, 601.4, 4, "100% N 1s", "DFT's"]], "BEB_cross_section_Å²": {"8 eV": 0.658, "10 eV": 1.68, "12 eV": 3.32, "15 eV": 6.24, "20 eV": 11.3, "30 eV": 18.0, "50 eV": 23.2, "70 eV": 24.1, "100 eV": 23.2, "200 eV": 18.2, "500 eV": 10.6, "1000 eV": 6.37}, "its_peak": {"eV": 70, "Å²": 24.1}, "BEB_rate_coefficient_for_Maxwellian_electrons_m³_per_s": {"kT = 2 eV": 2.3e-15, "kT = 3 eV": 1.1e-14, "kT = 5 eV": 4.8e-14, "kT = 10 eV": 2e-13}, "agreement": "Its first level, at 5.58 eV, is 1% below ωB97M-V's vertical ionisation energy. Its peak is 14% above that on Hartree–Fock's levels, and its rate at kT = 3 eV is 20% above theirs."}, "in_ωB97M-V": {"dipole_moment_D": 0.33, "mean_polarisability_Å³": 17.4}, "atoms_in_ωB97X-D3(BJ)_Å": "Zr 0.000 0.000 0.000; C -0.367 -1.425 -2.070; C -0.343 -0.085 -2.515; C -1.446 0.599 -1.935; C -2.162 -0.341 -1.143; C -1.486 -1.590 -1.207; H 0.362 -2.197 -2.319; H 0.408 0.360 -3.169; H -1.721 1.640 -2.109; H -3.066 -0.133 -0.567; H -1.795 -2.519 -0.728; N -0.772 0.624 1.811; H -1.740 0.738 2.081; H -0.207 0.879 2.614; N 2.048 -0.101 -0.174; H 2.621 -0.377 -0.959; H 2.672 0.141 0.589", "run_times": ["ωB97X-D3(BJ) relaxations of a neutral species, with its vibrations, and its single points in four functionals and with spin–orbit coupling, and its ions at that structure, its Hartree–Fock orbitals and its dipole in small fields, in PySCF (17 atoms): 1,669 s on 8 vCPUs (AMD EPYC).", "ωB97X-D3(BJ) single points of a neutral and its cation, with the neutral's Hartree–Fock orbitals and G0W0 levels, in PySCF (17 atoms): 230 s on 8 vCPUs (AMD EPYC)."]}